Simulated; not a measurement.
{"formula": "ScHfCoSi2", "space_group": "C2/m", "property": "magnetic ordering temperature, exchange couplings and magnons", "method": {"name": "r²SCAN linear response, with a classical Monte Carlo", "program": "The DFT code and UppASD 6.0.2"}, "notes": ["The spins are turned slightly, with all the electrons free to relax, and the energy is mapped on E = −Σ J e·e over pairs of unit vectors, so a positive J favours parallel spins.", "The model leaves out anisotropy, which can hold a collinear order against a small gain.", "The Curie–Weiss temperature is much rougher than an ordering temperature, and can have the wrong sign where couplings compete.", "A coupling's neighbours are the number of such pairs that an atom of its first site has, on average.", "The values leave out spin–orbit coupling.", "The remaining notes are on the crystal's structure and ground state.", "r²SCAN puts the magnetic metals Cr, Fe and Co too low in energy beside many of their compounds, so one that has been made can seem unstable, most of all where that element is among its competing phases.", "r²SCAN can give a metal moments that are too large, or that the real one lacks, and can choose the wrong order."], "caution": "Some of these results are doubtful; see the notes after them.", "structure": {"cell": {"a": 9.734, "b": 3.902, "c": 9.353, "beta": 118.64}, "sites": [["Sc", "4i", 0.0022, 0, 0.1739], ["Hf", "4i", 0.1852, 0, 0.5993], ["Co", "4i", 0.2757, 0, 0.1285], ["Si", "4i", 0.3533, 0, 0.9304], ["Si", "4i", 0.4869, 0, 0.6246]], "relaxed_in": "r²SCAN", "starting_structure": "a guess, made by putting other elements into a known structure and scaling its cell"}, "values": {"curie_temperature_K": null, "mean_field_temperature_K": null, "curie_weiss_temperature_K": 119, "model_keeps_the_order": false, "magnon_bandwidth_meV": null, "mean_spins_with_what_they_induce_μB": {"Co": 0.56}, "chief_couplings": [{"pair": "Co–Co", "distance_Å": 2.95, "neighbours": 2, "J_meV": 15.6}, {"pair": "Co–Co", "distance_Å": 3.9, "neighbours": 2, "J_meV": -4.4}, {"pair": "Co–Co", "distance_Å": 5.24, "neighbours": 4, "J_meV": -0.9}, {"pair": "Co–Co", "distance_Å": 6.12, "neighbours": 2, "J_meV": 3.0}, {"pair": "Co–Co", "distance_Å": 6.19, "neighbours": 1, "J_meV": 5.3}, {"pair": "Co–Co", "distance_Å": 7.31, "neighbours": 2, "J_meV": -1.5}, {"pair": "Co–Co", "distance_Å": 7.46, "neighbours": 2, "J_meV": 1.0}]}, "ground_state": {"method": "r²SCAN", "program": "dft", "energy_above_hull_meV_per_atom": 3, "magnetic_order": "ferromagnetic", "kind_of_order_is_decided_in_this_method": false}, "notes_on_the_results": {"notes": ["In this calculation it is a metal.", "All of one atom's couplings add up to: Co +30.8 meV. The model fades them out between 12 and 24 Å, and each sum is of the faded ones, though the chief couplings are given whole.", "Cooled in UppASD, the model ends in a spiral with a period of about 7.7 Å, 1.6 meV per spin below this order. That gain is 9.2% of the cooled state's energy. In that state the Co–Co pairs at 2.95 Å that are parallel in this order have a mean cosine of +0.54, and the Co–Co pairs at 3.90 Å that are parallel in this order have a mean cosine of −0.43.", "In a classical Monte Carlo (UppASD) the cooled state orders at 63 K, against 131 K in mean field. Since that state isn't the collinear order that was calculated, neither of its temperatures is given as a value. Couplings from small turns may not hold so far from the calculated order, so they suggest only that turning some spins would lower it. Moments this small change their size as they turn, which the model leaves out, so the temperatures may be wrong by a factor of two or more.", "The response is on a k-mesh of 540 points, with a smearing of 0.1 eV.", "A metal's distant couplings converge slowly. In our test on 142 metals of up to 16 atoms, by the force theorem, a k-mesh 1.5 times as fine, with the couplings faded out by 36 Å, changed the mean-field temperature by a median 1%. It changed those stiffnesses and magnon speeds that we would give as values by a median 3%, and one in ten by over 14%, and it reversed the order's stability against small turns in 9 of the metals.", "The remaining notes are on the crystal's structure and ground state.", "The magnetic order is undecided, since the lowest states are too close to rank with confidence."]}, "run_times": {"this_property": ["r²SCAN single point (10 atoms, 120 k-points, spin-polarised, light settings): 20 s on 4 vCPUs (Intel Xeon).", "r²SCAN single point with exchange couplings (10 atoms, 540 k-points, spin-polarised): 6.7 min on 8 vCPUs (Intel Xeon).", "UppASD, classical Heisenberg Monte Carlo temperature scan with the model's ground state (2 spins and 725 couplings per cell, supercells of some thousands of spins): 6.4 min on 2 vCPUs (Intel Xeon).", "Together these used 68 vCPU-minutes."]}}